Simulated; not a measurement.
{"formula": "FeCoAs", "space_group": "P-62m", "property": "relaxed structure and formation energy", "method": {"name": "r²SCAN", "program": "dft", "known_error": "On magnetic metals in our tests, it missed measured formation enthalpies by 0.08 eV per atom and volumes by 2% on average. Its competing phases and elements may have used any of our builds. Put on one zero, their energies agreed within 0.13 meV per atom in nine of ten, but about one magnetic run in fifty ended in another state."}, "notes": ["A learned potential took the relaxation's first steps, and DFT finished it. No distortion of lower symmetry was looked for, except any that an order of spins or orbitals brings, so the crystal may be unstable against one.", "The hull is built from a list of measured and predicted phases of these elements, in the same method. Most of those were relaxed by a learned potential and then loosely by DFT, which in a few left the potential's cell as it was.", "In our tests the cohesive energies of 22 transition metals missed by 0.4 eV per atom on average, and a compound carries its elements' errors in proportion.", "The states at the Fermi level are averaged over about 0.1 eV.", "A label such as As1 counts that element's sites, in the structure's order.", "r²SCAN puts the magnetic metals Cr, Fe and Co too low in energy beside many of their compounds, so one that has been made can seem unstable, most of all where that element is among its competing phases. In our tests, the formation energies of CoSb, Co₂P, Zr₂Co, HfCo₂, FeGe, FeSi and Cr₃Si lay about 0.1 to 0.2 eV per atom above measured ones, but those of Pt's alloys with Cr or Fe (CrPt₃, FePt, FePt₃ and Fe₃Pt) lay about as far below.", "r²SCAN can give a metal moments that are too large, or that the real one lacks, and can choose the wrong order."], "values": {"formation_energy_eV_per_atom": -0.031, "energy_above_hull_meV_per_atom": 201, "cohesive_energy_eV_per_atom": 4.12, "band_gap_eV": 0.0, "states_at_fermi_level_per_eV_per_atom": 0.28, "unenhanced_sommerfeld_coefficient_mJ_per_K2_per_mol_of_atoms": 0.66, "density_g_per_cm3": 8.43, "volume_Å3_per_atom": 12.46, "magnetic_order": "antiferromagnetic", "kind_of_order_is_decided_in_this_method": true, "net_moment_μB_per_formula_unit": 0.0, "dimensions_of_bonding": 3, "is_polar": false, "nearest_neighbours_Å": {"Co–As": 2.28, "Fe–As": 2.43}, "neighbours": {"Fe": "5 As (1 at 2.43 and 4 at 2.56 Å) and 6 Co (2 at 2.72 and 4 at 2.79 Å)", "Co": "4 As (2 at 2.28 and 2 at 2.35 Å), 2 Co at 2.63 Å and 6 Fe (2 at 2.72 and 4 at 2.79 Å) [CoAs₄ tetrahedron, angles 99 to 115°]", "As1": "6 Co at 2.35 Å and 3 Fe at 2.43 Å [AsCo₆Fe₃ tricapped trigonal prism]", "As2": "3 Co at 2.28 Å and 6 Fe at 2.56 Å [AsCo₃Fe₆ tricapped trigonal prism]"}, "shortest_distances_of_other_pairs_Å": {"Fe–Fe": 3.16}, "lowest_mixture_of_other_formulas": [{"formula": "CoAs3", "space_group": "Im-3", "share_of_atoms": 0.444, "formation_energy_eV_per_atom": -0.285, "structure_is_from": "the Materials Project"}, {"formula": "Fe5Co3", "space_group": "Im-3m", "share_of_atoms": 0.333, "formation_energy_eV_per_atom": -0.182, "structure_is_from": "the Materials Project"}, {"formula": "Fe9Co7", "space_group": "Pm-3m", "share_of_atoms": 0.222, "formation_energy_eV_per_atom": -0.205, "structure_is_from": "the Materials Project"}], "energy_above_that_mixture_meV_per_atom": 201}, "structure": {"cell": {"a": 6.006, "c": 3.59}, "sites": [["Fe", "3f", 0.4054, 0, 0], ["Co", "3g", 0.7468, 0, 0.5], ["As", "1a", 0, 0, 0], ["As", "2d", "1/3", "2/3", 0.5]], "relaxed_in": "r²SCAN", "before_relaxation": {"source": "a calculated one from the Open Quantum Materials Database", "space_group": "P-62m", "cell": {"a": 5.978, "c": 3.587}, "sites": [["Fe", "3f", 0.4042, 0, 0], ["Co", "3g", 0.7448, 0, 0.5], ["As", "1a", 0, 0, 0], ["As", "2d", "1/3", "2/3", 0.5]]}}, "notes_on_the_results": {"notes": ["Through its 5 As, Fe shares edges with 6 Fe and 6 Co, and corners with 10 Fe (Fe–As–Fe 120 to 138°) and 6 Co. Through its 4 As, Co shares edges with 6 Fe and 2 Co, and corners with 6 Fe and 10 Co (Co–As–Co 99 to 142°).", "The formation energy is relative to ferromagnetic bcc Fe, ferromagnetic fcc Co (lower in r²SCAN than its usual form) and black As (not its usual form).", "Another structure of this formula, one built by analogy with a form of MnCoAs, in space group Pnma, lies 3 meV per atom below the crystal, which counts as a tie, and its volume is about 2% larger.", "It has no gap, as the valence and conduction bands overlap, by at least 0.22 eV."]}, "run_times": {"relaxation_and_ground_state": ["r²SCAN single point, 7 runs (9 atoms): from 11 s (539 k-points, light settings) to 57 s (588 k-points, spin-polarised, light settings) on 4 vCPUs, summing to 4.3 min.", "r²SCAN single point, 7 runs (spin-polarised): from 19 s to 37 s (both of those: 18 atoms, 294 k-points, light settings) on 16 vCPUs (AMD EPYC), summing to 3.2 min.", "r²SCAN relaxation, 2 runs (spin-polarised): 21 s (9 atoms, 539 k-points, 7 steps) and 41 s (18 atoms, 6×6×6 k-mesh, 5 steps) on 16 vCPUs (AMD EPYC).", "r²SCAN single point, 4 runs (9 atoms, 539 k-points, spin-polarised, light settings): 86 s to 4.2 min each on 4 vCPUs, summing to 11 min.", "r²SCAN single point, 3 runs (spin-polarised, light settings): from 54 s to 2.0 min (both of those: 9 atoms, 539 k-points) on 16 vCPUs (AMD EPYC), summing to 4.7 min.", "r²SCAN single point with band energies, 4 runs (18 atoms, 448 k-points, spin-polarised): from 36 s (bands at 14 k-points) to 2.0 min (bands at 285 k-points) on 16 vCPUs (AMD EPYC), summing to 4.3 min.", "Together these used 4.5 vCPU-hours."]}}